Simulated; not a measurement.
{"material": "amorphous SiO₂/largely crystalline HfO₂ with an oxide layer of 75% Li and 25% Ba", "family": "dipole layers between amorphous silica and largely crystalline hafnia", "design": {"dopant": "Li", "codopant": "Ba", "share": 25}, "added_cations_1e14_per_cm2": {"Ba": 1.81, "Li": 5.44}, "method": "Learned potentials made this structure. NEP89 quenched the two films, and PET-MAD relaxed them, and then, with every mass set to 25 u, melted the middle of the stack at 5000 K, held it at 3200 K for 4.5 ps, cooled it to 1400 K in 9 ps and then to 100 K, and relaxed it. r²SCAN at 500 eV (PAW, Γ point, dipole correction) then relaxed it for up to 12 steps, towards 0.12 eV/Å. Atoms tagged 0 stayed where the potentials put them, and those tagged 2 moved as one body. The undoped stacks' and crystalline oxides' values were calculated beforehand in the DFT code, with the same PAW files. A threshold shift is the vacuum step of a blank, which is the same stack with a layer of HfO₂, less this stack's.", "check_against_measurements": "This method missed its check: for six elements, differences between mean shifts were 0.32 V off, where 0.25 was allowed and predicting no change gives 0.44. That supports a large change's direction, and not its size. The other quantities are unchecked. No measured shift was compared for Ba. No measured shift was compared for Li.", "limits": "There is no silicon channel, gate metal or fixed charge, and the layer was put at the interface by hand. The potentials have no explicit long-range electrostatics. PET-MAD's energies favour large dipoles more than r²SCAN's do, so it probably exaggerates differences between layers. The slab's free faces can set its gap. The melt's height is fixed by an assumed volume for each oxide, which the added thickness mostly repeats.", "note": "This is one small glass. Its step scatters from glass to glass by 0.6 to 1.2 V, depending on the layer, so only the mean of many is a prediction. A state's shares are as the DFT code divides it among the atoms, and another division would give other shares.", "zero_of_the_shifts": "The blank only adds HfO₂ to HfO₂, which should shift nothing, yet its vacuum step lies 0.26 ± 0.05 V from that of the stack with no layer, for an unknown cause. So the zero of these shifts is unsure by about that much, and those from the blank were mostly more negative than the measured ones.", "threshold_shift_of_all_cells_V": {"mean": -1.077, "standard_error": 0.077, "cells": 126, "mean_from_the_stack_with_no_layer": -0.805}, "r2SCAN": {"vacuum_step_hafnia_less_silica_eV": -0.362, "slab_gap_eV": 4.171, "highest_filled_state_shares": {"O": 0.93, "Si": 0.0, "Hf": 0.03, "Li": 0.02, "Ba": 0.01}, "lowest_empty_state_shares": {"O": 0.63, "Si": 0.21, "Hf": 0.12, "Li": 0.03, "Ba": 0.02}, "threshold_shift_V": -0.989, "largest_force_left_eV_per_angstrom": 0.08, "dopants": {"Ba": {"effective_coordination_number": 4.79, "oxygen_bond_angstrom": 2.7, "share_of_its_oxygens_on_Si": 0.36, "share_of_its_oxygens_on_Hf": 0.73}, "Li": {"effective_coordination_number": 3.39, "oxygen_bond_angstrom": 1.979, "share_of_its_oxygens_on_Si": 0.43, "share_of_its_oxygens_on_Hf": 0.74}}, "Si_O_Si_bridges": 42, "oxygens_on_one_Si": 12, "O_O_bonds": 0}, "structure_from_the_learned_potentials": {"cell_angstrom": [10.5, 10.5, 28.0], "elements": "O O O O Si O O Si O Si O Si O O O O O Si Si O O Si Si Si O Si O O O Si O O O Si Si O O O Si O Si O O Si O Si O O Si O O O O O Si O O O O O O Si O Si Si O O O Si O O Si O O Hf O O O O O Hf O Hf Hf O O O Hf Hf O Hf Hf O O Hf Hf O O O O O O O O O Hf O O Hf Hf O O O O O O O Hf O O O Hf Hf Hf O Hf Hf O O O Hf O O O Hf O O O Hf O Hf O Hf O O Li Li Li O Li Li O Ba O O Ba Li", "tags": "1110101011001110101010100111111101010000011100000000000110011100111100011122121222121121222221111111221212212122121121211121112222122112211121221111111111111", "positions_angstrom": [[2.327, 5.608, 11.49], [7.835, 8.081, 10.051], [5.39, 3.556, 16.592], [5.884, 2.443, 5.708], [0.815, 1.552, 16.724], [0.564, 1.267, 5.622], [7.093, 1.841, 12.333], [8.22, 1.629, 8.508], [8.688, 5.735, 9.29], [3.667, 5.304, 10.666], [4.979, 0.571, 7.473], [3.121, 4.092, 7.89], [6.738, 7.192, 12.397], [0.344, 9.454, 9.815], [0.383, 6.704, 12.473], [8.508, 2.124, 5.468], [0.444, 0.074, 12.249], [9.2, 8.319, 6.085], [1.318, 8.313, 9.211], [8.0, 7.351, 5.479], [6.021, 0.918, 10.121], [5.835, 0.018, 8.726], [7.645, 8.285, 11.716], [1.862, 1.843, 8.985], [3.276, 1.653, 5.839], [4.263, 7.822, 9.282], [8.738, 0.481, 10.63], [3.182, 4.98, 9.189], [10.394, 4.611, 10.818], [0.793, 5.97, 11.107], [8.769, 2.82, 9.664], [0.749, 6.906, 9.792], [7.012, 6.582, 7.756], [8.856, 4.382, 10.156], [3.934, 6.487, 6.377], [2.853, 8.485, 9.75], [9.583, 1.3, 7.704], [5.411, 6.386, 5.683], [4.66, 1.943, 6.657], [0.157, 7.94, 5.436], [6.974, 6.236, 6.154], [9.783, 1.658, 17.333], [3.108, 2.055, 9.997], [7.842, 3.286, 12.68], [1.915, 0.639, 7.893], [9.534, 1.0, 6.101], [1.792, 3.168, 8.022], [2.84, 7.321, 5.518], [8.152, 7.243, 8.716], [7.395, 0.229, 8.32], [2.162, 9.77, 5.632], [4.149, 7.168, 7.819], [7.429, 4.682, 5.836], [3.195, 5.057, 6.602], [1.643, 8.293, 6.015], [6.794, 9.714, 11.923], [4.6, 6.645, 10.425], [9.048, 9.944, 5.834], [7.467, 2.858, 7.75], [7.753, 4.357, 11.386], [4.266, 3.964, 11.4], [7.183, 0.627, 11.259], [4.41, 3.12, 7.746], [1.981, 0.748, 6.248], [3.372, 2.524, 11.554], [0.623, 1.534, 10.034], [5.348, 9.032, 9.145], [1.986, 2.671, 12.418], [7.337, 3.072, 6.142], [9.196, 7.953, 7.688], [1.437, 8.235, 7.612], [10.397, 0.219, 10.74], [5.99, 0.966, 16.886], [0.567, 8.547, 18.894], [2.237, 0.434, 22.136], [0.485, 6.833, 22.561], [7.23, 8.266, 18.97], [2.241, 9.681, 20.552], [6.113, 8.695, 16.728], [5.738, 9.688, 20.549], [9.236, 0.435, 22.134], [5.738, 7.161, 20.75], [5.924, 9.928, 18.299], [5.737, 0.438, 22.133], [0.401, 3.599, 18.914], [2.032, 2.659, 17.022], [5.737, 1.911, 20.743], [6.546, 5.043, 15.509], [7.488, 8.275, 21.032], [7.488, 4.392, 22.506], [5.737, 5.687, 22.138], [0.489, 3.02, 21.034], [3.989, 4.392, 22.509], [6.829, 4.006, 13.73], [7.748, 7.533, 17.116], [9.576, 10.264, 18.414], [7.737, 0.34, 18.592], [7.631, 6.689, 15.3], [1.386, 5.539, 17.035], [3.737, 1.267, 15.004], [0.487, 4.39, 22.506], [9.238, 7.156, 20.74], [1.16, 0.207, 17.597], [7.49, 6.835, 22.56], [4.206, 8.434, 18.989], [7.488, 3.025, 21.032], [2.237, 7.153, 20.746], [6.625, 5.82, 17.646], [3.986, 8.273, 21.036], [9.11, 4.332, 18.215], [7.488, 9.642, 22.508], [0.486, 9.64, 22.503], [0.895, 1.373, 15.109], [2.238, 1.903, 20.745], [3.912, 0.3, 18.116], [0.153, 7.564, 15.066], [3.985, 6.833, 22.564], [5.548, 4.34, 18.449], [9.239, 1.906, 20.745], [8.517, 4.089, 16.356], [3.964, 3.011, 18.828], [2.249, 4.279, 18.357], [3.987, 3.024, 21.034], [0.333, 8.503, 13.346], [3.92, 5.55, 18.326], [2.527, 9.372, 18.414], [2.237, 5.684, 22.138], [5.737, 4.439, 20.551], [3.987, 1.583, 22.56], [3.989, 9.642, 22.51], [2.248, 0.876, 13.678], [7.486, 1.585, 22.558], [9.235, 9.684, 20.55], [4.048, 1.35, 12.414], [4.25, 1.829, 16.843], [9.238, 4.433, 20.548], [0.487, 1.582, 22.564], [7.435, 3.359, 18.879], [0.494, 7.412, 17.039], [9.308, 8.901, 17.008], [9.237, 5.686, 22.132], [9.365, 3.098, 13.039], [0.488, 8.27, 21.032], [2.24, 4.432, 20.553], [9.054, 8.621, 12.427], [7.629, 1.85, 17.387], [5.267, 1.798, 13.718], [0.254, 2.856, 11.756], [2.382, 8.097, 16.917], [5.379, 7.071, 18.73], [6.428, 5.453, 12.242], [2.15, 9.387, 13.706], [10.43, 4.715, 14.673], [4.886, 6.011, 15.208], [9.382, 6.304, 17.842], [5.236, 8.285, 14.312], [3.502, 6.445, 16.622]]}, "structure_after_r2SCAN": {"cell_angstrom": [10.5, 10.5, 28.0], "elements": "O O O O Si O O Si O Si O Si O O O O O Si Si O O Si Si Si O Si O O O Si O O O Si Si O O O Si O Si O O Si O Si O O Si O O O O O Si O O O O O O Si O Si Si O O O Si O O Si O O Hf O O O O O Hf O Hf Hf O O O Hf Hf O Hf Hf O O Hf Hf O O O O O O O O O Hf O O Hf Hf O O O O O O O Hf O O O Hf Hf Hf O Hf Hf O O O Hf O O O Hf O O O Hf O Hf O Hf O O Li Li Li O Li Li O Ba O O Ba Li", "tags": "1110101011001110101010100111111101010000011100000000000110011100111100011122121222121121222221111111221212212122121121211121112222122112211121221111111111111", "positions_angstrom": [[2.362, 5.603, 11.482], [7.82, 8.099, 10.024], [5.473, 3.718, 16.384], [5.884, 2.443, 5.708], [0.941, 1.692, 16.583], [0.564, 1.267, 5.622], [7.137, 1.885, 12.284], [8.22, 1.629, 8.508], [8.735, 5.756, 9.259], [3.693, 5.309, 10.644], [4.979, 0.571, 7.473], [3.121, 4.092, 7.89], [6.743, 7.238, 12.368], [0.359, 9.456, 9.827], [0.407, 6.778, 12.382], [8.508, 2.124, 5.468], [0.409, 0.162, 12.221], [9.2, 8.319, 6.085], [1.337, 8.325, 9.208], [8.0, 7.351, 5.479], [6.02, 0.945, 10.099], [5.835, 0.018, 8.726], [7.661, 8.319, 11.69], [1.862, 1.843, 8.985], [3.276, 1.653, 5.839], [4.269, 7.832, 9.277], [8.729, 0.519, 10.552], [3.174, 4.992, 9.177], [10.44, 4.623, 10.783], [0.836, 5.98, 11.067], [8.8, 2.845, 9.63], [0.802, 6.892, 9.737], [7.012, 6.582, 7.756], [8.905, 4.4, 10.121], [3.934, 6.487, 6.377], [2.869, 8.512, 9.749], [9.583, 1.3, 7.704], [5.411, 6.386, 5.683], [4.66, 1.943, 6.657], [0.157, 7.94, 5.436], [6.974, 6.236, 6.154], [9.898, 1.837, 17.137], [3.151, 2.026, 9.94], [7.867, 3.341, 12.622], [1.915, 0.639, 7.893], [9.534, 1.0, 6.101], [1.792, 3.168, 8.022], [2.84, 7.321, 5.518], [8.152, 7.243, 8.716], [7.395, 0.229, 8.32], [2.162, 9.77, 5.632], [4.149, 7.168, 7.819], [7.429, 4.682, 5.836], [3.195, 5.057, 6.602], [1.643, 8.293, 6.015], [6.814, 9.754, 11.904], [4.618, 6.653, 10.404], [9.048, 9.944, 5.834], [7.467, 2.858, 7.75], [7.782, 4.402, 11.323], [4.335, 3.969, 11.322], [7.189, 0.66, 11.229], [4.41, 3.12, 7.746], [1.981, 0.748, 6.248], [3.474, 2.518, 11.475], [0.623, 1.553, 10.011], [5.357, 9.034, 9.137], [2.091, 2.651, 12.334], [7.337, 3.072, 6.142], [9.196, 7.953, 7.688], [1.437, 8.235, 7.612], [10.383, 0.249, 10.707], [6.124, 1.132, 16.658], [0.718, 8.666, 18.689], [2.381, 0.585, 21.922], [0.629, 6.984, 22.346], [7.383, 8.415, 18.735], [2.385, 9.832, 20.338], [6.279, 8.862, 16.465], [5.882, 9.839, 20.334], [9.38, 0.586, 21.92], [5.882, 7.312, 20.535], [6.078, 10.074, 18.069], [5.881, 0.589, 21.919], [0.555, 3.735, 18.705], [2.155, 2.816, 16.78], [5.881, 2.062, 20.529], [6.577, 5.204, 15.337], [7.633, 8.426, 20.818], [7.632, 4.544, 22.291], [5.881, 5.838, 21.923], [0.633, 3.171, 20.82], [4.133, 4.543, 22.295], [6.811, 4.066, 13.618], [7.879, 7.671, 16.877], [9.685, 10.419, 18.233], [7.861, 0.518, 18.371], [7.883, 6.694, 15.112], [1.557, 5.724, 16.851], [3.861, 1.28, 14.87], [0.632, 4.541, 22.291], [9.382, 7.307, 20.525], [1.28, 0.431, 17.574], [7.635, 6.986, 22.345], [4.352, 8.578, 18.762], [7.632, 3.176, 20.817], [2.382, 7.304, 20.532], [6.699, 6.0, 17.424], [4.13, 8.424, 20.822], [9.239, 4.423, 18.026], [7.632, 9.794, 22.293], [0.63, 9.791, 22.289], [1.026, 1.304, 15.008], [2.382, 2.054, 20.53], [4.072, 0.45, 17.933], [0.259, 7.768, 14.915], [4.13, 6.984, 22.35], [5.683, 4.486, 18.25], [9.383, 2.058, 20.53], [8.519, 4.14, 16.221], [4.099, 3.153, 18.613], [2.392, 4.428, 18.145], [4.131, 3.175, 20.82], [0.415, 8.62, 13.188], [4.054, 5.696, 18.153], [2.676, 9.538, 18.225], [2.381, 5.835, 21.924], [5.881, 4.59, 20.336], [4.131, 1.734, 22.346], [4.133, 9.793, 22.295], [2.369, 0.909, 13.578], [7.63, 1.736, 22.344], [9.379, 9.835, 20.335], [4.193, 1.359, 12.306], [4.384, 1.971, 16.668], [9.382, 4.584, 20.334], [0.632, 1.733, 22.349], [7.554, 3.512, 18.693], [0.639, 7.573, 16.884], [9.442, 9.045, 16.836], [9.381, 5.837, 21.917], [9.381, 3.182, 13.011], [0.632, 8.421, 20.817], [2.384, 4.583, 20.339], [9.091, 8.676, 12.322], [7.798, 2.024, 17.071], [5.387, 1.886, 13.636], [0.305, 2.861, 11.812], [2.502, 8.324, 16.675], [5.512, 7.205, 18.534], [6.439, 5.502, 12.148], [2.299, 9.421, 13.45], [10.235, 5.073, 14.576], [4.963, 6.22, 15.019], [9.515, 6.389, 17.57], [5.096, 8.524, 14.132], [3.586, 6.605, 16.466]]}, "run_times": ["melt and quench of 2 cells with the learned potential PET-MAD, 64 runs (157 atoms): 1,957 to 4,808 s each on 4 vCPUs (AMD EPYC, Intel Xeon).", "r²SCAN relaxation, 126 runs (157 atoms): 85 to 944 s each on 16 vCPUs (AMD EPYC, Intel Xeon).", "HSE06 single point, 4 runs (157 atoms): 383 to 562 s each on 16 vCPUs (AMD EPYC)."]}